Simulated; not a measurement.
{"formula": "Ba3(BO3)As", "space_group": "P6_3/mmc", "property": "doping limits", "method": {"name": "r²SCAN supercells of the charged native defects, at one k-point, relaxed in VASP, given their energies by single points in our DFT code, corrected for their size, and set against HSE06's band edges", "program": "VASP 6.6.1 for the supercells' structures, with our DFT code for their energies, our DFT code for the band edges and the permittivity, and pydefect 0.10.1 for the correction", "known_error": "Where two crystals' limits differed by 0.75 eV or more, the one with the lower value had reached the higher measured carrier density in 26 of 26 p-type pairs, mostly against three oxides, and 36 of 47 n-type ones, and in wide gaps the limits can be too hopeful by 0.7 eV or more. Those tests had VASP's energies for the supercells, and not our DFT code's. The cells weren't relaxed again in our DFT code, which would usually change the energies only slightly."}, "notes": ["The limits are from vacancies of Ba, B, As and O; the vacancy of a whole BO₃ ion; interstitial Ba, B, As and O; the antisites O on As, O on Ba, O on B, As on Ba, As on B, Ba on O, Ba on As, B on O, As on O and B on As. Net charges are in brackets, with any spin. With its electrons paired, each is taken at its usual charges, or, if it has none, at growing charges of both signs, up to one that is too great for it, and beyond 4 only as far as its ions' full charges lead. Unpaired electrons are tried where one of those states has a level for them. A listed state needn't be the defect's stable one anywhere in the gap, and at a high charge may include carriers that the host traps beside it. No molecular ion was calculated as an interstitial. The supercell has 48 atoms, and its images lie 9.6 Å apart. There, at one mean-value k-point, away from Γ, VASP relaxed 160 defect structures with PBEsol, and then, with r²SCAN, each defect's best at each charge that it held. A relaxation stops, often at its first step in the second functional, once it is predicted to gain under 4 meV more in the first or 8 meV in the second, and that gain is counted. One that runs out of steps may have up to 50 meV left. The size correction (after Kumagai and Oba) uses a static permittivity of 13.6 to 15.2 by axis.", "A limit is the Fermi level at which the first of these native defects costs nothing, and says nothing of whether a dopant dissolves or is shallow.", "The remaining notes are on the crystal's structure and ground state.", "The gap in r²SCAN is typically 20 to 30% too narrow, by our tests."], "values": {"host_band_gap_eV": 2.29, "p_type_limit_above_valence_band_eV": -0.45, "n_type_limit_below_conduction_band_eV": -0.16, "growth_for_these_limits": "the best for each doping"}, "structure": {"cell": {"a": 5.534, "c": 13.914}, "sites": [["Ba", "2b", 0, 0, 0.25], ["Ba", "4f", "1/3", "2/3", 0.6021], ["B", "2c", "1/3", "2/3", 0.25], ["As", "2a", 0, 0, 0], ["O", "6h", 0.4782, 0.9564, 0.25]], "relaxed_in": "r²SCAN", "starting_structure": "a measured one from the Crystallography Open Database"}, "ground_state": {"method": "r²SCAN", "program": "our DFT code", "energy_above_hull_meV_per_atom": 0, "magnetic_order": "none"}, "notes_on_the_results": {"notes": ["Aligned by the mean electrostatic potential, HSE06's valence-band top lies 0.30 eV below r²SCAN's, and its conduction-band bottom 0.20 eV above r²SCAN's, whose gap is 1.80 eV with the supercell's settings. The chemical potentials are bounded by the crystal's competing phases, calculated in our DFT code with r²SCAN at 0 K, and by O₂ at 1000 K and 1 bar, with free energies from CODATA and the NIST-JANAF tables. Any lower form of its own formula is ignored.", "The formation energies and limits are from single points in our DFT code with r²SCAN, at the same k-point, on the structures that VASP relaxed in that functional. The elements' energies are our DFT code's too, as the chemical potentials are. The structures, the spins and the orbitals that decide which states count are VASP's. So are r²SCAN's own gap and band edges above.", "p-type limit: −0.45 eV, counted from the valence-band top into the gap, and so inside the band. Only with the Fermi level there would the BO₃ vacancy (3+) cost nothing. This is in the growth that favours p-type doping most, with chemical potentials, counted from the elements at 0 K, of −2.11 eV for Ba, −3.04 eV for B, −0.52 eV for As and −3.48 eV for O, in equilibrium with solid Ba₃(BO₃)₂ from our own calculations, solid Ba₃As₄ (structure by analogy) and solid Ba₃As₂O (structure by analogy). The limit depends on how stable solid Ba₃(BO₃)₂ and solid Ba₃As₄ really are, for which only a predicted structure was used.", "In that growth, with the Fermi level at the valence-band top, the formation energies, in the order in which the donors would pin it, are 1.34 eV for the BO₃ vacancy (3+), 1.14 eV for the As vacancy (2+, spin 1/2), 1.30 eV for interstitial Ba (2+), 2.02 eV for the As vacancy (3+), 2.04 eV for interstitial As (3+), 1.44 eV for the BO₃ vacancy (2+, spin 1/2), 1.61 eV for interstitial As (2+, spin 1/2), 3.68 eV for Ba on As (4+, spin 1/2), an uncertain amount for Ba on O (4+), 5.10 eV for Ba on As (5+), 2.04 eV for the O vacancy (2+), 3.16 eV for As on Ba (3+), 3.91 eV for Ba on O (3+, spin 1/2), 3.96 eV for Ba on As (3+), 1.32 eV for interstitial As (+, spin 1), 1.44 eV for O on As (+), 8.11 eV for B on O (5+), 6.91 eV for B on O (4+, spin 1/2), 1.91 eV for As on Ba (+), 5.98 eV for B on O (3+), 4.04 eV for Ba on O (2+), 2.05 eV for the As vacancy (+), 2.20 eV for the O vacancy (+, spin 1/2), 5.00 eV for Ba on As (2+, spin 1/2), 6.11 eV for B on O (2+, spin 1/2), 3.11 eV for interstitial Ba (+, spin 1/2), 4.98 eV for interstitial B (+), 5.39 eV for Ba on O (+, spin 1/2), 6.52 eV for Ba on As (+, spin 1), 6.91 eV for B on O (+, spin 1) and 9.60 eV for O on B (+). Where an amount is called uncertain, the potentials at the distant atoms, on which its correction for the supercell's size is aligned, disagree among themselves. Where a defect costs more at a greater charge, by these energies it never takes that charge with the Fermi level in the gap. Around the BO₃ vacancy (3+), its 9 nearest Ba (at first 3.19 to 3.81 Å away) move about 0.2 Å outwards, counted from where the ion's middle was.", "n-type limit: −0.16 eV, counted from the conduction-band bottom into the gap, and so inside the band. Only with the Fermi level there would the Ba vacancy (2−) cost nothing. By HSE06's edges that is too near the edge to tell whether n-type doping is hindered. This is in the growth that favours n-type doping most, with chemical potentials, counted from the elements at 0 K, of −0.15 eV for Ba, −0.56 eV for B, −3.21 eV for As and −5.37 eV for O, in equilibrium with solid BaB₆ from the Materials Project, solid BaO from the Materials Project and solid Ba₄As₂O from the Materials Project.", "In that growth, with the Fermi level at the conduction-band bottom, the formation energies, in the order in which the acceptors would pin it, are 0.32 eV for the Ba vacancy (2−), 0.65 eV for interstitial O (2−), 1.34 eV for O on Ba (4−), 2.63 eV for As on Ba (5−), 3.06 eV for As on Ba (4−, spin 1/2), 2.72 eV for As on Ba (3−), 2.88 eV for B on O (3−), 2.91 eV for the B vacancy (3−), 2.95 eV for interstitial As (3−), 2.97 eV for O on Ba (3−, spin 1/2), 2.34 eV for B on As (2−), 2.70 eV for B on O (2−, spin 1/2), 4.56 eV for Ba on As (3−), 3.16 eV for O on Ba (2−), 3.39 eV for interstitial As (2−, spin 1/2), 3.80 eV for As on Ba (2−, spin 1/2), 3.83 eV for Ba on As (2−, spin 3/2), 2.08 eV for interstitial O (−, spin 1/2), 4.54 eV for the B vacancy (2−, spin 1/2), 2.45 eV for B on As (−, spin 1/2), 2.60 eV for As on O (−), 2.61 eV for interstitial As (−), 7.97 eV for O on B (3−), 3.23 eV for B on O (−), 3.47 eV for Ba on O (−, spin 1/2), 3.85 eV for Ba on As (−), 9.52 eV for O on B (2−, spin 1/2), 5.42 eV for O on Ba (−, spin 1/2), 5.54 eV for As on Ba (−) and 11.58 eV for O on B (−). Where a defect costs more at a greater charge, by these energies it never takes that charge with the Fermi level in the gap. For a lower form of O on B (3−) there is only a rough estimate from PBEsol, by which it would pin the Fermi level later. Around the Ba vacancy (2−), its 3 nearest O (at first 2.74 Å away) move about 0.35 Å outwards.", "Interstitial B (3+), interstitial B (2+), O on Ba (2+), O on Ba (+), O on B (3+), O on B (2+), As on Ba (2+), As on B (2+), As on B (+) and the Ba vacancy (−) are left out, since each doesn't hold that charge here, and takes electrons from the valence band or from distant atoms. The As vacancy (3−), the As vacancy (−), the As vacancy (2−), O on B (5−), O on B (4−) and Ba on O (2−) are left out, since each doesn't hold that charge here, and gives electrons to the conduction band or to distant atoms. Whether a defect holds a charge was tested only in PBEsol or r²SCAN, so a state that is left out might be held with the Fermi level between r²SCAN's band edge and HSE06's. Both limits lie beyond r²SCAN's own band edges, so such a state could pin the Fermi level sooner. A hole or an electron in a wide orbital that is made of a band's own states is taken to move with that band's edge from r²SCAN to HSE06. The formation energies above include that change, which is 0.60 eV for the As vacancy (3+), 0.20 eV for interstitial Ba (+, spin 1/2), 0.60 eV for As on Ba (3+), 0.60 eV for Ba on As (5+), 0.30 eV for B on O (4+, spin 1/2), 0.30 eV for O on Ba (−, spin 1/2) and 0.20 eV for Ba on O (−, spin 1/2)."]}, "run_times": {"this_property": ["Our DFT code, r²SCAN single point, 63 runs: from 8 s (16 atoms, 32 k-points) to 1.7 min (48 atoms, 1 k-point, spin-polarised, charged cell) on 4 vCPUs, summing to 31 min.", "Our DFT code, HSE06 single point with band energies (16 atoms, 32 k-points, bands at 1 k-point): 52 s on 16 vCPUs (AMD EPYC).", "Our DFT code, r²SCAN single point with band energies (16 atoms, 81 k-points, bands at 4 k-points): 14 s on 4 vCPUs (AMD EPYC).", "Our DFT code, r²SCAN DFPT Γ-point phonons, permittivity and Born charges with their ground state (16 atoms, 50 k-points, further k-points of its own for the field's response): 59 s on 16 vCPUs (AMD EPYC).", "pydefect, finite-size charge corrections, 229 runs: 2 to 4 s each on 4 vCPUs, summing to 8.3 min.", "Its runs, timed or not, include those on the perfect crystal, and any on an element, but not those behind its hull of competing phases."]}}